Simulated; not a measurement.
{"formula": "Rb2PuBr4F2", "space_group": "C2/m", "property": "refractive index and optical absorption", "method": {"name": "r²SCAN+rVV10 by independent particles, moved to HSE06's gap, without excitons, local fields, phonons or spin–orbit coupling", "program": "dft", "known_error": "We have no test on magnets, and in our tests on 54 other crystals with direct gaps over 1.2 eV, it missed the refractive index measured below the gap by 3% on average."}, "notes": ["In a magnet one shift for all transitions is crude, and those within an ion's own shell, which colour many such crystals, are missing. With Pu, spin–orbit coupling could lower the edge by anything from almost nothing to about 1.2 eV, and no value from this spectrum is corrected for that. If p, d or f levels of Pu form a band edge, spin–orbit coupling mixes them, which can brighten a weak or forbidden transition, though not one that parity forbids, and can shrink the spread between polarisations. r²SCAN+rVV10 misplaces the f levels of Pu, so the transitions from or to them are unreliable.", "Spin–orbit coupling, which is left out, splits a partly filled f shell, and may change the gap and this spectrum markedly.", "The onsets share the error of HSE06's gap. We have no test on such magnets, and in our tests on four magnetic dioxides of actinides HSE06 missed the measured gap by 0.3 eV on average.", "Coordinates of k are in the reciprocal axes of the conventional cell.", "The remaining notes are on the crystal's structure and ground state.", "A partly filled 5f shell has several states in r²SCAN, and a calculation can end in one that is up to 0.1 eV per atom above the lowest, with another gap and another ranking of the magnetic orders.", "r²SCAN puts the filled 5f levels of plutonium too high and the empty ones too low, so the real gap may be much wider than r²SCAN's, as it was by 1.5 to 2 eV in our tests of three dioxides.", "r²SCAN+rVV10 can choose the wrong magnetic order, or give one to a crystal that really has none."], "caution": "The crystal's structure or ground state is in some doubt; see the notes after the results.", "values": {"refractive_index_at_long_wavelengths": 1.77, "electronic_permittivity": 3.13, "refractive_index_at_589_nm": 1.83, "refractive_index_at_589_nm_by_polarisation": {"at 49° from c": 1.71, "at 38° from a": 1.83, "along b": 1.93}, "birefringence_at_long_wavelengths": 0.158, "birefringence_at_589_nm": 0.219, "abbe_number": null, "onset_of_direct_absorption_at_1_per_μm_eV": 2.51, "onset_above_band_gap_eV": 0.37, "onset_of_direct_absorption_at_10_per_μm_eV": 4.65, "direct_absorption_at_589_nm_per_μm": 0, "efficiency_of_an_ideal_solar_cell_0.5_μm_thick_by_direct_absorption_percent": 9.1}, "structure": {"cell": {"a": 11.766, "b": 7.919, "c": 5.824, "beta": 101.33}, "sites": [["Rb", "4i", 0.3311, 0, 0.6753], ["Pu", "2a", 0, 0, 0], ["Br", "8j", 0.1042, 0.2601, 0.7931], ["F", "4i", 0.1413, 0, 0.2794]], "relaxed_in": "r²SCAN+rVV10", "starting_structure": "a calculated one from the Alexandria database"}, "ground_state": {"method": "r²SCAN+rVV10", "program": "dft", "energy_above_hull_meV_per_atom": 54, "magnetic_order": "ferromagnetic", "kind_of_order_is_decided_in_this_method": false}, "notes_on_the_results": {"notes": ["Every transition is moved up by 1.08 eV, which makes the least direct gap 2.26 eV, as in HSE06. The band gap in HSE06 is 2.14 eV, and without phonons nothing is absorbed between the two.", "The transition across r²SCAN+rVV10's least direct gap, at the zone-boundary point k = (0, 0, 0.5), is forbidden or nearly so: its Kane energy 2|p|²/m is under 0.01 eV. No transition at that point up to 3.0 eV higher has a mean Kane energy of 1 eV.", "Some polarisation reaches 1 per μm at 2.46 eV, and at 3.31 eV all of them do, a spread of 0.84 eV. The first polarisation lies along b and the last at 48° from a, 90° apart. In between, the strongest absorption falls back to 1.4 per μm, at 2.88 eV.", "Up to 9 eV, the mean ε₂, smoothed by 0.1 eV, has 5 peaks, of which the lowest in energy and the most prominent are 0.40 at 3.4 eV, 1.6 at 5.2 eV, 1.3 at 6.4 eV and 2.8 at 7.5 eV.", "The mean index rises by 0.0773 from 656 to 486 nm, for an Abbe number of 10.7, which doesn't count, since the crystal absorbs at or near those wavelengths.", "Sunlight (AM1.5G) offers 11.6 mA/cm² above the band gap of 2.14 eV, of which a film 500 nm thick on a mirror, with no reflection at its front, absorbs 5.4 by direct transitions. With only the radiative loss of a perfect absorber with that gap, a film's efficiency would be 9.1%.", "The remaining notes are on the crystal's structure and ground state.", "The ground state's moments on plutonium are the spins alone, without the orbital moments that spin–orbit coupling brings. The real moments on plutonium, and their order, may be quite different, or they may vanish.", "The magnetic order is undecided, since the lowest states are too close to rank with confidence.", "The gap depends on the order: in r²SCAN+rVV10 and on the same k-points, another state, with opposed spins and no net moment, has a gap that is 0.14 eV wider."]}, "run_times": {"this_property": ["HSE06 single point with band energies, 2 runs (9 atoms, 36 k-points, bands at 5 k-points, spin-polarised): 4.0 min each on 16 vCPUs.", "PBEsol+U single point, 2 runs (9 atoms, 9 k-points, spin-polarised): 8 to 15 s each on 4 vCPUs (Intel Xeon).", "PBEsol+U search for the lowest filling of the orbitals (9 atoms, 9 k-points, spin-polarised, light settings): 38 s on 4 vCPUs (Intel Xeon).", "r²SCAN+rVV10 single point with independent-particle optics, 2 runs (9 atoms, 196 k-points, spin-polarised): 31 s (1 k-point for the optics, 27 empty bands) and 6.4 min (60 empty bands, k·p interpolation between the k-points) on 16 vCPUs.", "Together these used 4.0 vCPU-hours."]}}